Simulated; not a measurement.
{"material": "amorphous SiO₂/largely crystalline HfO₂ with an oxide layer of Li, at 10.9×10¹⁴ cations/cm²", "family": "thinner and thicker dipole layers between amorphous silica and largely crystalline hafnia", "design": {"dopant": "Li", "codopant": null, "share": 50, "cations": 12}, "added_cations_1e14_per_cm2": {"Li": 10.88}, "method": "Learned potentials made this structure. NEP89 quenched the two films, and PET-MAD relaxed them, and then, with every mass set to 25 u, melted the middle of the stack at 5000 K, held it at 3200 K for 4.5 ps, cooled it to 1400 K in 9 ps and then to 100 K, and relaxed it. r²SCAN at 500 eV (PAW, Γ point, dipole correction) then relaxed it for up to 12 steps, towards 0.12 eV/Å. Atoms tagged 0 stayed where the potentials put them, and those tagged 2 moved as one body. The undoped stacks' and crystalline oxides' values were calculated beforehand in the DFT code, with the same PAW files. A threshold shift is the vacuum step of a blank, which is the same stack with a layer of HfO₂, less this stack's. The blank's layer has as many cations as this one. What HSE06 adds to the blank is taken from a blank with eight. No cell was tested for whether bonds still join the silica to the hafnia.", "check_against_measurements": "At this dose the method failed its check. With La, Al and Y, mean shifts from the blank were 0.37 V off, where predicting no shift gives 0.29, though the three came out in the measured order. From the stack with no layer, which wasn't the check's zero, they were 0.20 V off. The measured values were interpolated or scaled from other doses, and the other elements and quantities are unchecked at this one. No measured shift was compared for Li.", "limits": "There is no silicon channel, gate metal or fixed charge, and the layer was put at the interface by hand. The potentials have no explicit long-range electrostatics. PET-MAD's energies favour large dipoles more than r²SCAN's do, so it probably exaggerates differences between layers. The slab's free faces can set its gap. The melt's height is fixed by an assumed volume for each oxide, which the added thickness mostly repeats.", "note": "This is one small glass. Its step scatters from glass to glass by 0.6 to 1.2 V, depending on the layer, so only the mean of many is a prediction. A state's shares are as the DFT code divides it among the atoms, and another division would give other shares.", "zero_of_the_shifts": "The blank only adds HfO₂ to HfO₂, which should shift nothing, yet its vacuum step lies 0.41 ± 0.05 V from that of the stack with no layer, for an unknown cause. So the zero of these shifts is unsure by about that much, and those from the blank were mostly more negative than the measured ones.", "threshold_shift_of_all_cells_V": {"mean": -1.073, "standard_error": 0.085, "cells": 125, "mean_from_the_stack_with_no_layer": -0.671}, "r2SCAN": {"vacuum_step_hafnia_less_silica_eV": -1.545, "slab_gap_eV": 3.938, "highest_filled_state_shares": {"O": 0.95, "Si": 0.01, "Hf": 0.02, "Li": 0.01}, "lowest_empty_state_shares": {"O": 0.4, "Si": 0.0, "Hf": 0.58, "Li": 0.02}, "threshold_shift_V": 0.488, "largest_force_left_eV_per_angstrom": 0.237, "dopants": {"Li": {"effective_coordination_number": 3.05, "oxygen_bond_angstrom": 1.95, "share_of_its_oxygens_on_Si": 0.56, "share_of_its_oxygens_on_Hf": 0.7}}, "Si_O_Si_bridges": 41, "oxygens_on_one_Si": 14, "O_O_bonds": 0}, "structure_from_the_learned_potentials": {"cell_angstrom": [10.5, 10.5, 28.0], "elements": "O Si O O Si O O O Si O O O Si Si O O Si O O Si Si Si O O O O O O O Si Si O O Si O Si Si O Si O O O O O O O Si O O Si O Si O Si O Si O O O Si O O O Si O O Si Si O O O O O O Hf O O Hf O Hf O Hf O O Hf O O O O O O Hf O O Hf Hf O O Hf O Hf O O O O O O Hf Hf Hf O Hf O Hf Hf O Hf O O O O Hf O O O Hf Hf O O Hf O O O Hf O O Hf O O O Hf O O O Li O O Li Li Li O O Li Li Li Li O O Li Li Li Li", "tags": "111010011110011110000000011011011100110100001000111110100110100100001011222122221211212122112121111122112111112221121122112212211222121112221221111111111111111111", "positions_angstrom": [[8.314, 7.343, 13.062], [8.662, 0.274, 11.748], [5.94, 6.144, 9.295], [5.727, 4.44, 7.447], [2.585, 8.472, 10.956], [9.86, 3.636, 6.047], [4.069, 10.345, 7.785], [7.695, 7.428, 10.489], [4.936, 3.91, 15.877], [6.894, 3.751, 9.767], [6.132, 6.004, 12.362], [3.89, 1.062, 5.443], [5.192, 7.603, 6.231], [6.267, 9.87, 13.267], [0.972, 4.995, 10.43], [3.25, 5.708, 9.211], [1.669, 6.086, 9.398], [2.062, 2.992, 5.796], [9.553, 6.292, 6.205], [6.739, 4.906, 8.604], [4.602, 10.347, 6.24], [10.162, 10.208, 6.673], [0.714, 2.523, 7.983], [4.682, 3.587, 5.359], [3.867, 2.398, 7.701], [8.932, 4.888, 13.817], [2.152, 1.19, 12.569], [0.279, 1.008, 5.875], [8.798, 2.163, 8.989], [8.393, 8.548, 9.53], [3.622, 2.554, 6.082], [1.538, 7.443, 10.262], [6.329, 9.35, 14.775], [7.072, 7.294, 12.002], [6.201, 0.14, 6.408], [4.479, 6.776, 9.074], [9.494, 6.369, 13.69], [0.597, 1.732, 10.4], [4.22, 1.172, 8.727], [3.712, 1.038, 10.198], [7.399, 4.626, 5.471], [4.439, 8.884, 5.533], [8.222, 4.952, 7.918], [5.248, 6.187, 5.436], [5.988, 1.409, 9.038], [1.017, 6.368, 7.912], [5.783, 4.693, 5.854], [9.318, 7.638, 8.54], [0.283, 6.405, 12.671], [1.271, 5.246, 12.071], [1.663, 9.841, 10.664], [1.127, 0.602, 11.498], [10.169, 0.551, 12.308], [8.778, 4.847, 6.371], [6.186, 8.646, 12.157], [7.301, 9.563, 6.91], [8.658, 9.953, 6.132], [1.0, 3.838, 12.814], [2.966, 8.651, 12.488], [10.303, 7.266, 7.296], [7.778, 1.523, 11.135], [10.142, 0.188, 8.227], [4.367, 7.405, 7.601], [7.286, 2.152, 9.664], [7.586, 9.566, 8.513], [0.325, 8.695, 6.642], [10.347, 1.604, 8.994], [0.586, 2.57, 6.367], [4.972, 5.213, 16.895], [6.732, 8.081, 6.508], [8.922, 9.626, 10.635], [4.034, 8.055, 10.111], [8.726, 9.435, 20.627], [5.226, 6.712, 20.826], [1.727, 8.186, 22.212], [3.726, 6.447, 14.841], [3.468, 1.791, 22.636], [10.473, 0.35, 21.106], [5.22, 4.183, 20.629], [10.473, 5.599, 21.113], [9.053, 10.338, 16.628], [5.229, 8.186, 22.216], [3.278, 2.964, 18.396], [1.695, 0.608, 17.183], [6.974, 0.348, 21.113], [3.695, 3.495, 13.085], [6.972, 1.788, 22.641], [5.74, 4.289, 14.567], [10.476, 9.482, 22.579], [1.724, 6.712, 20.824], [1.649, 5.816, 17.073], [8.841, 3.984, 18.47], [1.723, 1.462, 20.82], [5.404, 7.833, 17.214], [8.72, 2.935, 22.217], [1.83, 9.393, 18.338], [3.381, 3.397, 15.746], [8.278, 7.652, 17.445], [2.215, 2.553, 14.147], [3.541, 5.44, 18.994], [1.721, 2.934, 22.213], [6.98, 9.482, 22.589], [0.284, 3.011, 18.28], [0.478, 2.408, 15.385], [3.476, 7.042, 22.636], [3.22, 0.968, 14.999], [8.434, 2.286, 17.591], [5.018, 4.086, 18.604], [10.308, 1.433, 17.054], [3.489, 6.937, 16.942], [10.473, 1.787, 22.637], [3.474, 5.599, 21.111], [8.725, 6.712, 20.825], [3.537, 1.43, 16.953], [1.716, 4.378, 18.518], [8.723, 1.465, 20.824], [10.116, 6.652, 17.035], [9.047, 4.975, 16.785], [3.478, 9.484, 22.587], [10.478, 7.04, 22.64], [5.518, 2.794, 16.966], [8.855, 9.369, 18.396], [5.232, 9.433, 20.631], [5.224, 1.461, 20.827], [6.946, 4.939, 18.902], [8.727, 8.186, 22.214], [6.974, 5.598, 21.114], [10.406, 5.44, 19.002], [2.741, 5.88, 12.254], [3.474, 0.348, 21.11], [6.964, 4.23, 22.59], [1.73, 9.433, 20.626], [10.4, 0.18, 18.948], [5.22, 2.936, 22.215], [6.996, 10.22, 18.886], [3.502, 0.189, 18.963], [5.072, 9.354, 18.517], [8.715, 4.185, 20.632], [6.978, 7.038, 22.641], [1.721, 4.183, 20.63], [4.371, 5.362, 13.301], [10.466, 4.23, 22.586], [3.469, 4.233, 22.587], [5.123, 0.351, 12.769], [7.195, 4.671, 13.511], [2.516, 8.582, 16.473], [5.074, 0.154, 16.979], [6.836, 8.197, 16.09], [2.362, 7.425, 13.766], [6.785, 6.412, 17.656], [3.385, 8.108, 18.759], [0.165, 8.215, 18.245], [8.399, 9.864, 14.896], [3.314, 10.36, 13.346], [4.847, 9.98, 11.017], [10.32, 3.14, 11.565], [7.852, 10.401, 13.096], [10.018, 7.058, 15.078], [6.858, 1.202, 17.294], [4.064, 1.848, 11.913], [4.588, 9.613, 15.521], [9.692, 3.902, 15.174]]}, "structure_after_r2SCAN": {"cell_angstrom": [10.5, 10.5, 28.0], "elements": "O Si O O Si O O O Si O O O Si Si O O Si O O Si Si Si O O O O O O O Si Si O O Si O Si Si O Si O O O O O O O Si O O Si O Si O Si O Si O O O Si O O O Si O O Si Si O O O O O O Hf O O Hf O Hf O Hf O O Hf O O O O O O Hf O O Hf Hf O O Hf O Hf O O O O O O Hf Hf Hf O Hf O Hf Hf O Hf O O O O Hf O O O Hf Hf O O Hf O O O Hf O O Hf O O O Hf O O O Li O O Li Li Li O O Li Li Li Li O O Li Li Li Li", "tags": "111010011110011110000000011011011100110100001000111110100110100100001011222122221211212122112121111122112111112221121122112212211222121112221221111111111111111111", "positions_angstrom": [[8.15, 6.92, 13.094], [8.612, 0.245, 11.709], [5.958, 6.169, 9.27], [5.727, 4.44, 7.447], [2.521, 8.358, 10.974], [9.86, 3.636, 6.047], [4.069, 10.345, 7.785], [7.756, 7.36, 10.486], [4.928, 3.666, 15.687], [6.883, 3.752, 9.77], [6.017, 5.807, 12.132], [3.89, 1.062, 5.443], [5.192, 7.603, 6.231], [6.219, 9.692, 13.168], [1.083, 4.779, 10.253], [3.298, 5.666, 9.168], [1.702, 5.986, 9.348], [2.062, 2.992, 5.796], [9.553, 6.292, 6.205], [6.739, 4.906, 8.604], [4.602, 10.347, 6.24], [10.162, 10.208, 6.673], [0.714, 2.523, 7.983], [4.682, 3.587, 5.359], [3.867, 2.398, 7.701], [8.867, 4.378, 13.576], [2.134, 1.017, 12.534], [0.279, 1.008, 5.875], [8.779, 2.133, 8.988], [8.387, 8.521, 9.521], [3.622, 2.554, 6.082], [1.529, 7.294, 10.277], [6.303, 9.153, 14.67], [7.016, 7.085, 11.92], [6.201, 0.14, 6.408], [4.479, 6.776, 9.074], [9.403, 5.909, 13.488], [0.636, 1.64, 10.359], [4.22, 1.172, 8.727], [3.678, 0.952, 10.173], [7.399, 4.626, 5.471], [4.439, 8.884, 5.533], [8.222, 4.952, 7.918], [5.248, 6.187, 5.436], [5.966, 1.421, 9.047], [1.017, 6.368, 7.912], [5.783, 4.693, 5.854], [9.318, 7.638, 8.54], [-0.017, 6.019, 12.281], [1.184, 4.971, 11.896], [1.564, 9.7, 10.708], [1.068, 0.532, 11.458], [10.097, 0.588, 12.297], [8.778, 4.847, 6.371], [6.162, 8.445, 12.108], [7.301, 9.563, 6.91], [8.658, 9.953, 6.132], [0.958, 3.609, 12.745], [2.913, 8.475, 12.508], [10.303, 7.266, 7.296], [7.728, 1.513, 11.146], [10.142, 0.188, 8.227], [4.367, 7.405, 7.601], [7.279, 2.154, 9.66], [7.586, 9.566, 8.513], [0.325, 8.695, 6.642], [10.347, 1.604, 8.994], [0.586, 2.57, 6.367], [5.024, 4.945, 16.732], [6.732, 8.081, 6.508], [8.917, 9.605, 10.618], [3.995, 8.025, 10.117], [8.731, 9.1, 20.438], [5.232, 6.377, 20.637], [1.733, 7.851, 22.023], [3.778, 6.234, 14.73], [3.474, 1.455, 22.447], [10.479, 0.014, 20.917], [5.225, 3.847, 20.44], [10.479, 5.263, 20.924], [9.046, 10.054, 16.452], [5.234, 7.85, 22.027], [3.291, 2.666, 18.24], [1.686, 0.318, 17.005], [6.98, 0.013, 20.924], [3.648, 3.314, 12.936], [6.978, 1.452, 22.452], [5.702, 4.061, 14.365], [10.482, 9.146, 22.39], [1.73, 6.376, 20.635], [1.665, 5.505, 16.9], [8.837, 3.665, 18.31], [1.728, 1.127, 20.631], [5.436, 7.541, 17.044], [8.726, 2.599, 22.028], [1.833, 9.092, 18.141], [3.346, 3.231, 15.611], [8.306, 7.354, 17.204], [2.188, 2.398, 14.033], [3.555, 5.134, 18.801], [1.726, 2.598, 22.024], [6.985, 9.146, 22.4], [0.287, 2.709, 18.091], [0.385, 2.176, 15.216], [3.481, 6.707, 22.447], [3.203, 0.791, 14.881], [8.422, 1.986, 17.413], [5.033, 3.787, 18.411], [10.312, 1.136, 16.874], [3.516, 6.629, 16.811], [10.478, 1.452, 22.448], [3.48, 5.263, 20.922], [8.731, 6.377, 20.636], [3.546, 1.142, 16.797], [1.731, 4.063, 18.331], [8.729, 1.13, 20.634], [10.134, 6.313, 16.855], [8.965, 4.691, 16.646], [3.484, 9.149, 22.398], [10.483, 6.704, 22.451], [5.506, 2.518, 16.748], [8.866, 9.05, 18.192], [5.237, 9.097, 20.442], [5.23, 1.126, 20.638], [6.955, 4.639, 18.74], [8.733, 7.85, 22.024], [6.979, 5.262, 20.925], [10.411, 5.13, 18.806], [2.574, 5.7, 12.285], [3.479, 0.013, 20.921], [6.969, 3.895, 22.401], [1.736, 9.098, 20.437], [10.403, -0.145, 18.766], [5.226, 2.601, 22.026], [7.005, 9.91, 18.703], [3.499, -0.122, 18.784], [5.088, 9.054, 18.33], [8.72, 3.849, 20.443], [6.984, 6.703, 22.452], [1.726, 3.848, 20.441], [4.3, 5.179, 13.135], [10.472, 3.895, 22.397], [3.475, 3.898, 22.398], [5.085, 0.173, 12.656], [7.08, 4.391, 13.21], [2.563, 8.296, 16.282], [5.067, -0.14, 16.811], [6.829, 7.852, 15.84], [2.379, 7.274, 13.822], [6.83, 6.068, 17.416], [3.385, 7.806, 18.583], [0.18, 7.906, 18.02], [8.257, 9.718, 14.803], [3.285, 10.195, 13.275], [4.775, 9.906, 10.873], [9.788, 2.925, 12.617], [7.79, 10.279, 13.021], [10.088, 6.48, 14.854], [6.852, 0.887, 17.111], [4.043, 1.708, 11.858], [4.536, 9.218, 15.416], [9.516, 3.625, 15.181]]}, "run_times": ["melt and quench of 2 cells with the learned potential PET-MAD, 64 runs (162 atoms): 2,382 to 5,534 s each on 4 vCPUs (AMD EPYC, Intel Xeon).", "r²SCAN relaxation, 125 runs (162 atoms): 84 to 815 s each on 16 vCPUs (AMD EPYC, Intel Xeon).", "HSE06 single point, 4 runs (162 atoms): 413 to 590 s each on 16 vCPUs (AMD EPYC)."]}